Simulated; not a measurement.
{"formula": "CaC", "space_group": "P4/mmm", "property": "relaxed structure and formation energy", "method": {"name": "r²SCAN", "program": "dft", "known_error": "On alloys and other crystals with few anions or none in our tests, it missed measured formation enthalpies by 0.05 eV per atom and volumes by 1.5% on average. Its competing phases and elements may have used any of our builds. Put on one zero, their energies agreed within 0.13 meV per atom in nine of ten, but about one magnetic run in fifty ended in another state."}, "notes": ["A learned potential took the relaxation's first steps, and DFT finished it. No distortion of lower symmetry was looked for, except any that an order of spins or orbitals brings, so the crystal may be unstable against one.", "The hull is built from a list of measured and predicted phases of these elements, in the same method. Most of those were relaxed by a learned potential and then loosely by DFT, which in a few left the potential's cell as it was.", "The states at the Fermi level are averaged over about 0.1 eV.", "A label such as Ca1 counts that element's sites, in the structure's order.", "The formation energy is relative to fcc Ca and graphite."], "structure": {"cell": {"a": 3.723, "c": 6.246}, "sites": [["Ca", "1a", 0, 0, 0], ["Ca", "1d", 0.5, 0.5, 0.5], ["C", "2g", 0, 0, 0.3973]], "relaxed_in": "r²SCAN", "before_relaxation": {"source": "a calculated one from the Alexandria database", "space_group": "P4/mmm", "cell": {"a": 3.728, "c": 6.254}, "sites": [["Ca", "1a", 0, 0, 0], ["Ca", "1d", 0.5, 0.5, 0.5], ["C", "2g", 0, 0, 0.3965]]}}, "values": {"formation_energy_eV_per_atom": -0.103, "energy_above_hull_meV_per_atom": 130, "cohesive_energy_eV_per_atom": 4.95, "band_gap_eV": 0.0, "states_at_fermi_level_per_eV_per_atom": 0.39, "unenhanced_sommerfeld_coefficient_mJ_per_K2_per_mol_of_atoms": 0.92, "density_g_per_cm3": 2.0, "volume_Å3_per_atom": 21.64, "magnetic_order": "none", "dimensions_of_bonding": 3, "is_polar": false, "nearest_neighbours_Å": {"C–C": 1.28, "Ca–C": 2.48}, "neighbours": {"Ca1": "2 C at 2.48 Å (180° apart)", "Ca2": "8 C at 2.71 Å", "C": "1 C at 1.28 Å and 5 Ca (1 at 2.48 and 4 at 2.71 Å)"}, "shortest_distances_of_other_pairs_Å": {"Ca–Ca": 3.72}, "lowest_mixture_of_other_formulas": [{"formula": "Ca2C3", "space_group": "C2/m", "share_of_atoms": 0.833, "formation_energy_eV_per_atom": -0.28, "structure_is_from": "our own calculations"}, {"formula": "Ca", "share_of_atoms": 0.167}], "energy_above_that_mixture_meV_per_atom": 130}, "notes_on_the_results": {"notes": ["Through its 2 C, Ca1 shares corners with 8 Ca (Ca–C–Ca 104°). Through its 8 C, Ca2 shares faces with 4 Ca, edges with 4 Ca, and corners with 8 Ca.", "Another structure of this formula, one from OQMD in space group C2/m, lies 13 meV per atom below the crystal. That structure has a formation energy of −0.117 eV per atom and 22.5 Å³ per atom, and is listed with 4 atoms in its primitive cell. On its own mesh of k-points, that structure's gap is zero in r²SCAN.", "No moments survive from a start with parallel spins."]}, "run_times": {"relaxation_and_ground_state": ["The learned potential PET-MAD, first guess at the structure, which DFT may not use (4 atoms): 9 s on 4 vCPUs (AMD EPYC).", "r²SCAN single point, 3 runs (4 atoms): from 7 s (384 k-points, spin-polarised, light settings) to 9 s (100 k-points, spin-polarised) on 4 vCPUs (Intel Xeon), summing to 24 s.", "r²SCAN relaxation (4 atoms, 400 k-points, 5 steps): 6 s on 4 vCPUs (Intel Xeon).", "r²SCAN relaxation (4 atoms, 2,366 k-points, 4 steps): 8 s on 16 vCPUs (Intel Xeon).", "r²SCAN single point with band energies (4 atoms, 512 k-points, bands at 233 k-points): 8 s on 4 vCPUs (Intel Xeon).", "Together these used 5.3 vCPU-minutes."]}}